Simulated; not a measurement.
{"material": "AlN with Dy on 8.33% of the cation sites, stress-free", "series": ["AlN with 4 X on cation sites, in a cell of 48 formula units, stress-free: the element X changes", "AlN with n Dy on cation sites, in a cell of 48 formula units, stress-free: the number n changes"], "method": "Plane-wave PAW DFT in our DFT code, with static nuclei, in a neutral periodic cell of 48 formula units, Al44Dy4N48. Structures were searched with the learned potential PET-MAD, which also proposed the steps, and relaxed on r²SCAN+rVV10's forces at the k-point (¼, ¼, ¼). Values in r²SCAN, PBEsol and LDA are each relaxed again in that functional, on its own lattice, and HSE06's are single points on the r²SCAN+rVV10 structures. Energies, gaps and charges are taken on four k-points that include Γ, after a search for lower electronic states, which also tries spin in the main method, and in the others if the gap is narrow. A gap is between the last filled and the first empty level there, a defect's included. The smooth cutoff is centred at 570 eV, or 510 eV in HSE06. The cell's size and c/a are free, and it keeps its hexagonal or cubic shape. The cations are in one fixed quasi-random arrangement. The 4f shell of Dy is held in the core. Coordinations are Hoppe's effective ones, with their weighted bond lengths. The layered structure is the wurtzite's own cell, relaxed with each column's mean buckling held at zero, so it needn't be a minimum. Rock salt and zinc blende have a quasi-random arrangement of their own. Two cells' levels are lined up by the mean electrostatic potential at their N atoms. There is no vibrational, surface or interface energy.", "known_errors": ["The checks against measurements give mean differences, for r²SCAN+rVV10 unless another method is named. Our marks were set beforehand. A value's is in brackets, and changes between compositions or stresses have to be within 50% of their size, with 80% going the right way.", "The lattice constant a, against AlScN and GaScN films: 0.8% off on 13 values (mark 1%); the changes are 31% off; 9 of 9 go the right way. This met our marks.", "The ratio c/a, against AlScN, AlBN, GaScN and ZnMgO films: 0.9% off on 20 values (mark 1.5%); the changes are 33% off; 12 of 12 go the right way. This met our marks.", "The HSE06 gap, against AlScN, AlBN, AlYN and ZnMgO films: 12% off on 13 values (mark 10%); the changes are 39% off; 7 of 8 go the right way. This missed our marks.", "The dopant's share past which rock salt is lower than wurtzite, against where it first appears in films: 33% off on 4 values (mark 25%). This missed our marks. It's 49% against 35 to 40% in AlScN, 37% against 58% in ZnMgO, and 19% against 30% in AlCrN.", "Other dopants weren't checked, nor the effects of vacancies or strain.", "VASP's r²SCAN+rVV10 differs by 1% on 7 energies (of 339 meV per formula unit on average).", "In undoped crystals, on 33 energies (of 350 meV per formula unit on average), the differences from the RPA are 3% for r²SCAN+rVV10, 5% for r²SCAN, 9% for PBEsol, 6% for LDA and 4% for HSE06.", "A doped cell's stress-free phases are searched twice, the second time harder. So a lower form may remain.", "Another quasi-random arrangement of the dopants changed 36 energies between phases by 5% on average, and 27 meV per formula unit at most."], "energy_over_the_wurtzite_phase_meV_per_formula_unit": {"layered hexagonal (held flat)": {"r²SCAN+rVV10": 223.3, "r²SCAN": 232.9, "PBEsol": 182.4, "LDA": 180.7, "HSE06": 220.5, "methods_agree_on_the_sign": "yes"}, "rock salt": {"r²SCAN+rVV10": 353.8, "r²SCAN": 396.1, "PBEsol": 252.9, "LDA": 243.4, "HSE06": 349.7, "methods_agree_on_the_sign": "yes"}, "zinc blende": {"r²SCAN+rVV10": 58.1, "r²SCAN": 58.3, "PBEsol": 54.3, "LDA": 54.9, "HSE06": 62.9, "methods_agree_on_the_sign": "yes"}}, "lowest_of_these": {"r²SCAN+rVV10": "wurtzite", "r²SCAN": "wurtzite", "PBEsol": "wurtzite", "LDA": "wurtzite", "HSE06": "wurtzite"}, "changes": {"from": "AlN, stress-free", "the layered hexagonal (held flat) phase's energy over the wurtzite phase's, in meV per formula unit": {"r²SCAN+rVV10": 5.9, "r²SCAN": 5.5, "PBEsol": -2.3, "LDA": -0.5, "HSE06": 4.6, "methods_agree_on_the_sign": "no"}, "the rock salt phase's energy over the wurtzite phase's, in meV per formula unit": {"r²SCAN+rVV10": 52.9, "r²SCAN": 53.9, "PBEsol": 44.2, "LDA": 49.4, "HSE06": 59.3, "methods_agree_on_the_sign": "yes"}, "the zinc blende phase's energy over the wurtzite phase's, in meV per formula unit": {"r²SCAN+rVV10": 10.2, "r²SCAN": 10.0, "PBEsol": 9.8, "LDA": 9.8, "HSE06": 10.6, "methods_agree_on_the_sign": "yes"}, "the wurtzite phase's gap, in eV": {"r²SCAN+rVV10": -0.72, "r²SCAN": -0.71, "PBEsol": -0.63, "LDA": -0.71, "HSE06": -0.7, "methods_agree_on_the_sign": "yes"}, "the wurtzite phase's last filled and first empty levels, in eV": {"HSE06": [0.24, -0.46]}}, "phases": {"wurtzite": {"search": "PET-MAD relaxed 51 starts, of which 51 kept this phase, and r²SCAN+rVV10 refined 2.", "r²SCAN+rVV10": {"a_A": 3.165, "c_A": 5.025, "c_over_a": 1.588, "mean_u": 0.3841, "least_and_most_buckling_of_a_column_A": [0.41, 0.65], "volume_per_cation_site_A3": 21.8, "by_element": {"Al": {"coordination": 4.0, "bond_A": 1.899, "bader_charge_e": 2.5}, "Dy": {"coordination": 4.1, "bond_A": 2.195, "bader_charge_e": 1.88}, "N": {"coordination": 3.8, "bond_A": 1.906, "bader_charge_e": -2.44}}}, "r²SCAN": {"a_A": 3.169, "c_A": 5.034}, "PBEsol": {"a_A": 3.174, "c_A": 5.031}, "LDA": {"a_A": 3.148, "c_A": 4.99}, "gap_eV": {"r²SCAN+rVV10": 4.17, "r²SCAN": 4.19, "PBEsol": 3.48, "LDA": 3.71, "HSE06": 4.93}}, "layered hexagonal (held flat)": {"r²SCAN+rVV10": {"a_A": 3.349, "c_A": 4.248, "c_over_a": 1.269, "mean_u": 0.5, "least_and_most_buckling_of_a_column_A": [0.0, 0.0], "volume_per_cation_site_A3": 20.63, "by_element": {"Al": {"coordination": 4.5, "bond_A": 1.953, "bader_charge_e": 2.52}, "Dy": {"coordination": 4.9, "bond_A": 2.211, "bader_charge_e": 1.86}, "N": {"coordination": 4.4, "bond_A": 1.963, "bader_charge_e": -2.46}}}, "r²SCAN": {"a_A": 3.352, "c_A": 4.257}, "PBEsol": {"a_A": 3.36, "c_A": 4.245}, "LDA": {"a_A": 3.335, "c_A": 4.204}, "gap_eV": {"r²SCAN+rVV10": 3.27, "r²SCAN": 3.3, "PBEsol": 2.77, "LDA": 2.81, "HSE06": 4.02}, "last_filled_and_first_empty_levels'_shifts_from_the_wurtzite_phase_eV": {"HSE06": [1.03, 0.12]}}, "rock salt": {"search": "PET-MAD relaxed 51 starts, of which 51 kept this phase, and r²SCAN+rVV10 refined 2.", "r²SCAN+rVV10": {"a_A": 4.137, "volume_per_cation_site_A3": 17.7, "by_element": {"Al": {"coordination": 5.8, "bond_A": 2.04, "bader_charge_e": 2.53}, "Dy": {"coordination": 6.0, "bond_A": 2.244, "bader_charge_e": 1.88}, "N": {"coordination": 5.7, "bond_A": 2.05, "bader_charge_e": -2.48}}}, "r²SCAN": {"a_A": 4.142}, "PBEsol": {"a_A": 4.143}, "LDA": {"a_A": 4.109}, "gap_eV": {"r²SCAN+rVV10": 3.29, "r²SCAN": 3.32, "PBEsol": 2.74, "LDA": 2.7, "HSE06": 4.0}, "last_filled_and_first_empty_levels'_shifts_from_the_wurtzite_phase_eV": {"HSE06": [0.73, -0.2]}}, "zinc blende": {"search": "PET-MAD relaxed 51 starts, of which 51 kept this phase, and r²SCAN+rVV10 refined 2.", "r²SCAN+rVV10": {"a_A": 4.438, "volume_per_cation_site_A3": 21.85, "by_element": {"Al": {"coordination": 4.0, "bond_A": 1.9, "bader_charge_e": 2.49}, "Dy": {"coordination": 4.0, "bond_A": 2.191, "bader_charge_e": 1.85}, "N": {"coordination": 3.8, "bond_A": 1.908, "bader_charge_e": -2.43}}}, "r²SCAN": {"a_A": 4.444}, "PBEsol": {"a_A": 4.447}, "LDA": {"a_A": 4.411}, "gap_eV": {"r²SCAN+rVV10": 3.53, "r²SCAN": 3.57, "PBEsol": 2.91, "LDA": 2.94, "HSE06": 4.21}, "last_filled_and_first_empty_levels'_shifts_from_the_wurtzite_phase_eV": {"HSE06": [-0.15, -0.86]}}}, "r²SCAN+rVV10_structure_of_the_wurtzite_phase": {"cell_A": [[9.496, 0.0, 0.0], [0.0, 10.965, 0.0], [0.0, 0.0, 10.051]], "fractional_positions": {"Al": "0.9986 0.0026 0.0002; 0.1647 0.2506 0.9989; 0.0015 0.1669 0.2506; 0.1565 0.4146 0.2459; 0.9932 0.9992 0.5006; 0.1591 0.2522 0.4997; 0.9996 0.1671 0.7494; 0.1611 0.4185 0.7552; 0.9979 0.5010 0.9999; 0.1638 0.7496 0.0009; 0.0033 0.6677 0.2502; 0.1584 0.9158 0.2447; 0.9924 0.4978 0.5014; 0.1580 0.7545 0.5002; 0.0011 0.6654 0.7500; 0.1616 0.9160 0.7578; 0.3320 0.0004 0.0022; 0.5008 0.2462 0.0071; 0.3293 0.1730 0.2462; 0.5080 0.4069 0.2479; 0.5075 0.2438 0.4937; 0.3305 0.1601 0.7551; 0.3307 0.5022 0.0105; 0.4953 0.7531 0.9940; 0.3280 0.6802 0.2476; 0.5021 0.9206 0.2437; 0.5065 0.7543 0.5080; 0.3263 0.6721 0.7539; 0.5011 0.9172 0.7569; 0.6692 0.0006 0.9992; 0.8342 0.2489 0.9999; 0.6710 0.1629 0.2496; 0.8371 0.4098 0.2511; 0.6755 0.9963 0.4994; 0.8335 0.2482 0.4993; 0.6686 0.1581 0.7482; 0.8395 0.4152 0.7517; 0.6701 0.4954 0.0026; 0.8400 0.7539 0.9962; 0.8397 0.9213 0.2495; 0.6796 0.4983 0.5052; 0.8362 0.7506 0.5073; 0.6725 0.6700 0.7518; 0.8363 0.9174 0.7511", "Dy": "0.3334 0.9995 0.4918; 0.4993 0.4103 0.7488; 0.3297 0.5033 0.4792; 0.6661 0.6700 0.2458", "N": "0.0001 0.0059 0.1880; 0.1634 0.2514 0.1865; 0.9982 0.1632 0.4421; 0.1366 0.4070 0.4307; 0.0003 0.0017 0.6919; 0.1676 0.2508 0.6930; 0.9999 0.1674 0.9388; 0.1657 0.4176 0.9468; 0.9957 0.5023 0.1886; 0.1627 0.7504 0.1881; 0.9977 0.6628 0.4426; 0.1392 0.9098 0.4306; 0.9997 0.4992 0.6921; 0.1622 0.7543 0.6917; 0.0010 0.6654 0.9386; 0.1638 0.9165 0.9477; 0.3296 0.0037 0.1991; 0.5022 0.2422 0.1937; 0.3301 0.1933 0.4313; 0.5286 0.4063 0.4415; 0.3292 0.9941 0.7131; 0.4986 0.2194 0.6800; 0.3329 0.1680 0.9454; 0.4966 0.4155 0.9676; 0.3330 0.5026 0.2086; 0.4780 0.7640 0.1769; 0.3338 0.7003 0.4353; 0.5279 0.9076 0.4300; 0.3113 0.5120 0.6983; 0.4991 0.7507 0.6996; 0.3299 0.6668 0.9435; 0.5014 0.9203 0.9444; 0.6710 0.9994 0.1876; 0.8364 0.2460 0.1905; 0.6725 0.1600 0.4388; 0.8347 0.4128 0.4407; 0.6694 0.9937 0.6910; 0.8318 0.2488 0.6907; 0.6667 0.1672 0.9397; 0.8351 0.4142 0.9405; 0.6724 0.4787 0.1869; 0.8571 0.7633 0.1823; 0.6693 0.6649 0.4657; 0.8351 0.9134 0.4408; 0.6890 0.5086 0.6923; 0.8384 0.7532 0.6967; 0.6680 0.6668 0.9488; 0.8345 0.9195 0.9391"}}, "run_times": ["one phase's search with PET-MAD, and its r²SCAN+rVV10 relaxations in our DFT code, 6 runs (96 atoms): 80 to 312 s each on 8 vCPUs (AMD EPYC, Intel Xeon).", "one route's r²SCAN+rVV10 relaxations and elastic bands in our DFT code, with starts and steps from PET-MAD (96 atoms): 778 s on 8 vCPUs (Intel Xeon).", "r²SCAN+rVV10 single points in our DFT code, with a search for lower electronic states and Bader charges (96 atoms): 1,150 s on 8 vCPUs (Intel Xeon).", "the phases, bands and saddle relaxed again in r²SCAN, in our DFT code, with steps from PET-MAD (96 atoms): 829 s on 8 vCPUs (Intel Xeon).", "r²SCAN single points in our DFT code, with a search for lower electronic states (96 atoms): 324 s on 8 vCPUs (AMD EPYC).", "the phases, bands and saddle relaxed again in PBEsol, in our DFT code, with steps from PET-MAD (96 atoms): 574 s on 8 vCPUs (AMD EPYC).", "PBEsol single points in our DFT code, with a search for lower electronic states (96 atoms): 243 s on 8 vCPUs (AMD EPYC).", "the phases, bands and saddle relaxed again in LDA, in our DFT code, with steps from PET-MAD (96 atoms): 502 s on 8 vCPUs (AMD EPYC).", "LDA single points in our DFT code, with a search for lower electronic states (96 atoms): 202 s on 8 vCPUs (AMD EPYC).", "HSE06 single points in our DFT code, with a search for lower electronic states (96 atoms): 31 s on one H100."]}